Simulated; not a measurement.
{"formula": "Cs2Zn3SiP4", "space_group": "C222", "property": "band gap", "method": {"name": "HSE06, without phonons or spin–orbit coupling, but for the values that name the coupling", "program": "dft", "known_error": "In our tests on 150 semiconductors to which it gave 1 to 4 eV, HSE06 missed the measured gap by 0.3 eV on average, and was up to about 1 eV too narrow in ionic ones."}, "notes": ["Coordinates of k are in the reciprocal axes of the conventional cell."], "values": {"band_gap_eV": 1.26, "gap_type": "indirect, but nearly direct", "valence_top_at": "Γ", "conduction_bottom_at": "zone-boundary point k = (0, 1, 0)", "least_direct_gap_eV": 1.27, "least_direct_gap_at": "Γ", "band_gap_with_spin_orbit_eV": 1.25}, "structure": {"cell": {"a": 5.652, "b": 14.994, "c": 5.641}, "sites": [["Cs", "4k", 0.25, 0.25, 0.2417], ["Zn", "2a", 0, 0, 0], ["Zn", "2b", 0, 0.5, 0], ["Zn", "2c", 0.5, 0, 0.5], ["Si", "2d", 0, 0, 0.5], ["P", "8l", 0.2316, 0.092, 0.731]], "relaxed_in": "r²SCAN", "starting_structure": "a calculated one, made by putting other elements into a structure from the Materials Project or the Crystallography Open Database and relaxing it with the learned potential PET-OMat"}, "ground_state": {"method": "r²SCAN", "program": "dft", "energy_above_hull_meV_per_atom": 0, "band_gap_eV": 0.75, "magnetic_order": "none"}, "notes_on_the_results": {"notes": ["The gap with spin–orbit coupling is HSE06's, less the 0.01 eV that the coupling takes from the gap in r²SCAN on this structure."]}, "run_times": {"this_property": ["HSE06 single point with band energies (10 atoms, 75 k-points, bands at 4 k-points): 13 s on 16 vCPUs (AMD EPYC).", "r²SCAN+SOC single point with band energies (10 atoms, 75 k-points, with a search for the band edges over many further k-points): 50 s on 16 vCPUs (Intel Xeon).", "Together these used 17 vCPU-minutes.", "Of these, the runs added for a study of the band edges with spin–orbit coupling (methods run: r²SCAN+SOC) used 13 vCPU-minutes.", "A calculation may also rest on runs that weren't added for it."]}}